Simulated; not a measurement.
{"material": "amorphous SiO₂/largely crystalline HfO₂ with an oxide layer of 75% V and 25% Dy", "family": "dipole layers between amorphous silica and largely crystalline hafnia", "design": {"dopant": "V", "codopant": "Dy", "share": 25}, "added_cations_1e14_per_cm2": {"Dy": 1.81, "V": 5.44}, "method": "Learned potentials made this structure. NEP89 quenched the two films, and PET-MAD relaxed them, and then, with every mass set to 25 u, melted the middle of the stack at 5000 K, held it at 3200 K for 4.5 ps, cooled it to 1400 K in 9 ps and then to 100 K, and relaxed it. r²SCAN in our DFT code at 500 eV (PAW, Γ point, dipole correction) then relaxed it for up to 12 steps, towards 0.12 eV/Å. Atoms tagged 0 stayed where the potentials put them, and those tagged 2 moved as one body. The undoped stacks' and crystalline oxides' values were calculated beforehand in our DFT code, with the same PAW files. A threshold shift is the vacuum step of a blank, which is the same stack with a layer of HfO₂, less this stack's. The learned potential is poor for open 4f shells, so it melted Y in place of Dy, and only the DFT relaxation tells the two apart. There Dy is trivalent, with its 4f electrons held in the core, so their levels are left out of the gap.", "check_against_measurements": "This method missed its check: for six elements, differences between mean shifts were 0.32 V off, where 0.25 was allowed and predicting no change gives 0.44. That supports a large change's direction, and not its size. The other quantities are unchecked. Measured with Dy alone, in other stacks: about −0.25 V from a 1 nm cap, of which an unknown share reached the interface (Van Elshocht et al., Journal of Vacuum Science and Technology B 27, 209, 2009). No measured shift was compared for V.", "limits": "There is no silicon channel, gate metal or fixed charge, and the layer was put at the interface by hand. The potentials have no explicit long-range electrostatics. PET-MAD's energies favour large dipoles more than r²SCAN's do, so it probably exaggerates differences between layers. The slab's free faces can set its gap. The melt's height is fixed by an assumed volume for each oxide, which the added thickness mostly repeats.", "note": "This is one small glass. Its step scatters from glass to glass by 0.6 to 1.2 V, depending on the layer, so only the mean of many is a prediction. A state's shares are as our DFT code divides it among the atoms, and another division would give other shares.", "caution": "Some of these results are doubtful; see the notes after them.", "zero_of_the_shifts": "The blank only adds HfO₂ to HfO₂, which should shift nothing, yet its vacuum step lies 0.26 ± 0.05 V from that of the stack with no layer, for an unknown cause. So the zero of these shifts is unsure by about that much, and those from the blank were mostly more negative than the measured ones. This layer's mean shift is negative from the blank and positive from the stack with no layer, so the calculation doesn't show which way it moves a threshold.", "threshold_shift_of_all_cells_V": {"mean": -0.246, "standard_error": 0.07, "cells": 124, "mean_from_the_stack_with_no_layer": 0.017}, "r2SCAN": {"vacuum_step_hafnia_less_silica_eV": -1.299, "slab_gap_eV": 2.206, "highest_filled_state_shares": {"O": 0.95, "Si": 0.0, "Hf": 0.04, "V": 0.01, "Dy": 0.0}, "lowest_empty_state_shares": {"O": 0.26, "Si": 0.02, "Hf": 0.0, "V": 0.72, "Dy": 0.0}, "threshold_shift_V": -0.327, "largest_force_left_eV_per_angstrom": 0.1, "dopants": {"Dy": {"effective_coordination_number": 6.88, "oxygen_bond_angstrom": 2.301, "share_of_its_oxygens_on_Si": 0.15, "share_of_its_oxygens_on_Hf": 0.85}, "V": {"effective_coordination_number": 3.93, "oxygen_bond_angstrom": 1.73, "share_of_its_oxygens_on_Si": 0.46, "share_of_its_oxygens_on_Hf": 0.33}}, "Si_O_Si_bridges": 42, "oxygens_on_one_Si": 12, "O_O_bonds": 0}, "structure_from_the_learned_potentials": {"cell_angstrom": [10.5, 10.5, 30.0], "elements": "O Si O O O O O O O O O O O Si Si Si O O Si Si O O O O Si Si O Si Si O Si O Si O O O O Si O Si Si O O O Si O O O O O Si O O O O O O O Si O Si O Si O O Si Si Si Si O O O O Hf O O O Hf O O O Hf O O Hf O O Hf Hf O O Hf O O O O Hf O O O O Hf Hf O Hf O Hf Hf O Hf O O O Hf O O Hf O O Hf O O O Hf Hf O Hf O O O O Hf Hf O O Hf O O O O O Hf O O O V O O V O O O O O O O O V V O O O O V O Dy O O V Dy", "tags": "10011000111011110011001000001110011011000111110101101001111000011100110012112122211122112221111112212122222121121222112122112111221221122111222111111111111111111111111111", "positions_angstrom": [[7.527, 8.07, 11.998], [8.002, 7.991, 6.141], [7.133, 3.147, 7.512], [8.043, 6.466, 9.504], [1.233, 6.237, 10.663], [8.863, 3.274, 5.604], [6.727, 7.056, 5.754], [1.797, 2.548, 8.591], [10.124, 7.616, 12.242], [10.228, 5.161, 15.225], [0.699, 7.656, 15.072], [3.029, 1.208, 6.677], [9.176, 10.203, 12.09], [5.05, 0.007, 12.089], [9.606, 3.423, 11.771], [1.066, 6.03, 14.879], [7.755, 9.486, 5.479], [6.931, 1.698, 5.255], [5.124, 5.139, 11.659], [7.182, 8.06, 15.786], [6.109, 5.636, 7.887], [7.339, 0.576, 7.615], [10.252, 3.385, 10.28], [2.779, 5.827, 8.492], [5.842, 5.8, 6.3], [6.678, 1.872, 8.382], [9.803, 2.257, 8.06], [6.895, 0.259, 6.056], [4.455, 8.861, 9.546], [1.444, 6.012, 13.297], [0.416, 6.196, 12.061], [10.271, 7.116, 8.272], [10.006, 3.238, 6.741], [0.592, 3.66, 17.32], [5.417, 3.556, 11.935], [5.298, 10.439, 6.059], [3.64, 5.491, 11.1], [6.62, 2.524, 11.502], [10.113, 4.796, 7.187], [2.876, 5.554, 6.893], [8.895, 7.682, 8.93], [6.898, 2.164, 9.936], [8.021, 3.17, 11.975], [4.759, 10.074, 10.571], [8.999, 8.642, 11.655], [10.297, 2.156, 12.568], [8.03, 8.326, 7.725], [5.586, 6.206, 12.85], [1.516, 6.285, 6.308], [2.478, 9.603, 15.117], [0.01, 0.649, 11.988], [4.183, 9.732, 8.224], [6.244, 1.097, 12.188], [0.881, 2.665, 6.092], [4.234, 6.1, 6.169], [9.211, 8.754, 10.057], [0.945, 10.233, 13.026], [3.208, 7.921, 10.014], [2.728, 6.354, 10.041], [3.01, 3.944, 6.699], [10.464, 6.344, 6.848], [6.355, 4.455, 5.484], [4.367, 0.51, 7.262], [9.894, 4.944, 12.218], [0.436, 0.909, 10.383], [6.449, 6.383, 9.263], [2.219, 2.569, 7.011], [7.271, 3.165, 5.899], [0.353, 2.214, 9.337], [5.702, 7.825, 9.372], [9.401, 7.14, 5.842], [5.075, 1.674, 8.165], [5.749, 8.175, 14.969], [9.169, 10.149, 24.317], [9.302, 7.307, 19.085], [0.263, 9.93, 20.95], [5.669, 8.686, 22.924], [9.045, 6.104, 20.683], [2.169, 0.909, 22.737], [2.17, 3.434, 22.926], [7.419, 0.943, 24.693], [5.323, 1.384, 17.262], [10.364, 10.158, 15.656], [7.397, 4.791, 20.958], [7.418, 7.567, 23.214], [3.917, 6.194, 24.685], [6.22, 4.962, 18.812], [8.928, 0.614, 16.995], [2.169, 10.151, 24.318], [3.92, 9.001, 24.745], [9.167, 0.903, 22.734], [5.613, 0.796, 20.552], [7.201, 1.543, 16.999], [3.962, 3.701, 14.509], [1.992, 7.334, 19.113], [0.424, 7.088, 21.101], [3.734, 3.487, 19.315], [3.919, 0.943, 24.689], [2.169, 8.684, 22.926], [3.823, 5.363, 18.2], [5.67, 6.16, 22.732], [2.373, 6.134, 20.654], [3.919, 2.318, 23.218], [9.169, 3.429, 22.929], [5.669, 4.903, 24.314], [7.416, 3.753, 24.744], [3.917, 7.57, 23.215], [7.559, 3.56, 19.332], [7.418, 9.001, 24.74], [0.415, 8.579, 19.47], [3.947, 10.14, 20.778], [0.42, 3.75, 24.744], [9.425, 9.915, 18.651], [5.67, 10.152, 24.317], [9.17, 8.68, 22.926], [0.416, 6.191, 24.694], [9.088, 0.644, 20.552], [3.937, 7.366, 21.09], [9.172, 6.153, 22.733], [2.179, 0.666, 20.603], [2.163, 6.158, 22.735], [3.92, 3.753, 24.743], [4.621, 0.753, 15.493], [0.466, 3.093, 19.255], [0.418, 7.564, 23.219], [4.11, 4.844, 20.774], [5.762, 6.012, 20.614], [5.608, 7.403, 19.141], [0.42, 9.0, 24.745], [7.418, 6.194, 24.685], [5.631, 2.382, 19.162], [2.168, 4.902, 24.317], [7.418, 2.316, 23.219], [9.504, 4.389, 19.762], [3.877, 2.14, 21.051], [0.419, 2.315, 23.218], [5.669, 3.435, 22.923], [7.327, 10.126, 20.388], [7.438, 7.349, 21.051], [0.379, 2.006, 21.017], [5.672, 0.909, 22.736], [9.169, 4.901, 24.317], [0.417, 0.941, 24.689], [2.257, 2.028, 19.062], [6.086, 5.364, 10.413], [0.868, 9.347, 14.63], [5.211, 5.361, 15.99], [9.192, 1.891, 18.834], [3.768, 4.39, 15.91], [9.516, 2.205, 15.811], [7.506, 2.101, 20.986], [3.728, 0.652, 12.784], [5.362, 9.081, 12.786], [6.986, 7.066, 17.036], [8.439, 4.127, 17.347], [5.284, 10.365, 18.533], [7.783, 9.407, 16.525], [9.729, 3.821, 16.339], [5.113, 6.328, 17.537], [4.238, 7.641, 17.085], [2.316, 5.481, 15.738], [2.177, 1.774, 14.847], [1.911, 9.904, 19.01], [6.358, 7.742, 13.338], [1.828, 4.415, 19.829], [7.5, 8.506, 18.794], [7.936, 7.626, 14.392], [4.031, 3.029, 17.17], [3.237, 0.658, 14.497], [3.776, 8.71, 19.075]]}, "structure_after_r2SCAN": {"cell_angstrom": [10.5, 10.5, 30.0], "elements": "O Si O O O O O O O O O O O Si Si Si O O Si Si O O O O Si Si O Si Si O Si O Si O O O O Si O Si Si O O O Si O O O O O Si O O O O O O O Si O Si O Si O O Si Si Si Si O O O O Hf O O O Hf O O O Hf O O Hf O O Hf Hf O O Hf O O O O Hf O O O O Hf Hf O Hf O Hf Hf O Hf O O O Hf O O Hf O O Hf O O O Hf Hf O Hf O O O O Hf Hf O O Hf O O O O O Hf O O O V O O V O O O O O O O O V V O O O O V O Dy O O V Dy", "tags": "10011000111011110011001000001110011011000111110101101001111000011100110012112122211122112221111112212122222121121222112122112111221221122111222111111111111111111111111111", "positions_angstrom": [[7.558, 8.08, 12.002], [8.002, 7.991, 6.141], [7.133, 3.147, 7.512], [8.049, 6.462, 9.497], [1.256, 6.239, 10.637], [8.863, 3.274, 5.604], [6.727, 7.056, 5.754], [1.797, 2.548, 8.591], [10.152, 7.629, 12.195], [10.331, 5.519, 15.199], [0.884, 7.941, 15.006], [3.029, 1.208, 6.677], [9.222, 10.211, 12.104], [5.111, 0.074, 12.069], [9.644, 3.471, 11.763], [1.208, 6.312, 14.838], [7.755, 9.486, 5.479], [6.931, 1.698, 5.255], [5.153, 5.205, 11.702], [7.354, 8.384, 15.775], [6.109, 5.636, 7.887], [7.339, 0.576, 7.615], [10.282, 3.42, 10.271], [2.779, 5.827, 8.492], [5.842, 5.8, 6.3], [6.678, 1.872, 8.382], [9.803, 2.257, 8.06], [6.895, 0.259, 6.056], [4.473, 8.877, 9.55], [1.543, 6.173, 13.26], [0.474, 6.236, 12.05], [10.271, 7.116, 8.272], [10.006, 3.238, 6.741], [0.731, 4.13, 17.297], [5.452, 3.61, 11.955], [5.298, 10.439, 6.059], [3.666, 5.534, 11.122], [6.652, 2.595, 11.488], [10.113, 4.796, 7.187], [2.876, 5.554, 6.893], [8.895, 7.682, 8.93], [6.907, 2.202, 9.926], [8.051, 3.262, 11.935], [4.783, 10.098, 10.572], [9.027, 8.659, 11.653], [10.286, 2.181, 12.556], [8.03, 8.326, 7.725], [5.622, 6.287, 12.882], [1.516, 6.285, 6.308], [2.628, 9.943, 15.128], [0.019, 0.692, 11.959], [4.183, 9.732, 8.224], [6.318, 1.149, 12.164], [0.881, 2.665, 6.092], [4.234, 6.1, 6.169], [9.193, 8.772, 10.047], [1.031, 10.344, 12.977], [3.227, 7.937, 10.01], [2.756, 6.366, 10.039], [3.01, 3.944, 6.699], [10.464, 6.344, 6.848], [6.355, 4.455, 5.484], [4.367, 0.51, 7.262], [9.999, 4.958, 12.258], [0.431, 0.933, 10.364], [6.454, 6.396, 9.26], [2.219, 2.569, 7.011], [7.271, 3.165, 5.899], [0.354, 2.236, 9.328], [5.722, 7.847, 9.365], [9.401, 7.14, 5.842], [5.075, 1.674, 8.165], [5.896, 8.397, 14.985], [9.358, 10.694, 24.298], [9.474, 7.827, 19.066], [0.45, 10.461, 20.925], [5.858, 9.231, 22.905], [9.237, 6.635, 20.661], [2.358, 1.454, 22.718], [2.358, 3.979, 22.906], [7.608, 1.488, 24.674], [5.512, 1.795, 17.263], [10.503, 10.465, 15.618], [7.601, 5.326, 20.926], [7.607, 8.112, 23.194], [4.106, 6.739, 24.666], [6.257, 5.328, 18.858], [9.094, 0.997, 16.928], [2.358, 10.696, 24.299], [4.109, 9.547, 24.726], [9.356, 1.448, 22.715], [5.81, 1.277, 20.555], [7.369, 1.905, 16.906], [4.18, 4.07, 14.479], [2.157, 7.849, 19.092], [0.608, 7.632, 21.082], [3.971, 4.002, 19.315], [4.108, 1.488, 24.669], [2.358, 9.229, 22.907], [3.933, 5.884, 18.204], [5.858, 6.705, 22.713], [2.545, 6.648, 20.634], [4.108, 2.864, 23.199], [9.358, 3.974, 22.91], [5.858, 5.448, 24.295], [7.605, 4.298, 24.724], [4.106, 8.115, 23.196], [7.747, 4.048, 19.34], [7.607, 9.546, 24.721], [0.592, 9.101, 19.453], [4.131, 10.661, 20.76], [0.609, 4.295, 24.724], [9.584, 10.409, 18.622], [5.859, 10.697, 24.298], [9.359, 9.226, 22.906], [0.605, 6.736, 24.674], [9.275, 1.167, 20.538], [4.109, 7.895, 21.059], [9.361, 6.698, 22.714], [2.367, 1.194, 20.582], [2.352, 6.703, 22.716], [4.108, 4.298, 24.724], [4.778, 1.138, 15.507], [0.656, 3.612, 19.246], [0.607, 8.109, 23.2], [4.268, 5.364, 20.792], [5.935, 6.5, 20.614], [5.77, 7.845, 19.117], [0.608, 9.545, 24.726], [7.607, 6.739, 24.666], [5.832, 2.794, 19.125], [2.357, 5.447, 24.298], [7.607, 2.861, 23.2], [9.691, 4.917, 19.729], [4.088, 2.669, 21.036], [0.608, 2.86, 23.198], [5.858, 3.981, 22.904], [7.526, 10.635, 20.4], [7.616, 7.87, 21.014], [0.565, 2.536, 21.002], [5.86, 1.455, 22.717], [9.358, 5.446, 24.298], [0.606, 1.486, 24.67], [2.462, 2.554, 19.056], [6.089, 5.405, 10.431], [1.029, 9.635, 14.621], [5.351, 5.787, 15.998], [9.369, 2.387, 18.83], [3.953, 4.771, 15.873], [9.701, 2.596, 15.793], [7.694, 2.629, 20.977], [3.824, 0.761, 12.782], [5.424, 9.155, 12.78], [7.146, 7.454, 17.074], [8.551, 4.541, 17.331], [5.528, 10.768, 18.521], [7.952, 9.761, 16.46], [9.856, 4.214, 16.335], [5.236, 6.806, 17.526], [4.393, 8.134, 17.073], [2.46, 5.803, 15.711], [2.343, 2.108, 14.732], [2.102, 10.427, 18.998], [6.414, 7.84, 13.365], [2.013, 4.925, 19.819], [7.641, 8.998, 18.789], [8.057, 7.863, 14.386], [4.227, 3.481, 17.158], [3.412, 0.966, 14.501], [3.957, 9.196, 19.086]]}, "notes_on_the_results": {"known_limit": "Where our DFT code holds a lanthanide's 4f shell in the core, it uses pslibrary's PAW files with an added f projector. That projector was set by agreement with VASP, so a repeat in VASP isn't wholly independent. "}, "run_times": ["melt and quench of 2 cells with the learned potential PET-MAD, 64 runs (170 atoms): 2,067 to 5,485 s each on 4 vCPUs (AMD EPYC, Intel Xeon).", "r²SCAN relaxation in our DFT code, 127 runs (170 atoms): 118 to 1,572 s each on 16 vCPUs (AMD EPYC, Intel Xeon).", "HSE06 single point in our DFT code, 4 runs (170 atoms): 917 to 1,765 s each on 16 vCPUs (AMD EPYC, Intel Xeon)."]}